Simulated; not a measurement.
{"conductor": "TaN (rock salt)", "space_group": "Fm-3m (225)", "shape": "a free-standing wire along [100]", "atoms_in_the_bare_cut's_repeat": "Ta9N9", "nominal_diameter_nm_at_r²SCAN's_lattice": 0.74, "series": ["The wires of TaN (rock salt) along [100]", "Conductors' bare wires of about 0.8 nm in diameter"], "about": "The ballistic conductance counts the channels that are open along the current, with the atoms at rest. It's the most that this perfect periodic structure could pass, with ideal contacts, and isn't a resistivity: a real line conducts far less once it's longer than a mean free path, and roughness can scatter its surface's states most.", "method": "Plane-wave PAW DFT in VASP, in r²SCAN, PBEsol, RPBE and PBEsol+SOC, at 450 eV, with the datasets N and Ta_pv, about 11 Å of vacuum and no dipole correction. The structure is r²SCAN's, and in PBEsol and RPBE it's scaled evenly to that method's own bulk volume, without being relaxed again. PBEsol+SOC adds spin–orbit coupling to PBEsol's converged potential, without further self-consistency. The self-consistent run, which gives the work function, has a Gaussian smearing of 0.06 eV, and k-points that span 60 Å or more. In its fixed potential we took the bands and their slopes at 51 k-points in r²SCAN, on a mesh that is 5 times as fine near the Fermi level. Our own script then continued each level linearly across its cell of that mesh, found the chemical potential at 300 K, and averaged the number of open channels over the electrons' energies. The bulk's values are calculated likewise, along the same direction. The nominal diameter and cross-section are those of a cylinder that holds the conductor's atoms at the bulk's mean volume for an atom. The excess energy is at 0 K, over as much of the bulk crystal as its atoms make. 1 fΩ m² is 10⁻¹⁵ Ω m², and one quantum is 77.5 µS.", "structure_found_by": "Of the round cuts of about this diameter through the crystal, we took the one that breaks the fewest bonds for its girth and keeps near the formula, by a count of bonds and not by DFT. It keeps r²SCAN's bulk lattice along its axis, in the shortest repeat. PBEsol relaxed all its atoms, both as cut and from a shaken start with no symmetry. The shaken one ended no lower, to within 7 meV, so r²SCAN then relaxed the other. Longer repeats and other packings weren't searched, so it needn't be the lowest form, and a real wire might reconstruct or break up. r²SCAN's relaxation has 0.1 eV of smearing, and k-points that span 80 Å or more. With those it also tried a start with parallel moments and one with mixed signs. No moment of 0.1 μB stayed that lowers the cell by 3 meV, so the final runs start with no spin. r²SCAN was also searched again with its final run's settings, from parallel and mixed moments, and the lowest settled state is taken if it's over 3 meV lower, in that method alone and with no further relaxation.", "tests": "Our sums gave free electrons' exact conductance within 1% in one, two and three dimensions, but they can miscount at a node or a small gap, usually upwards, unless the mesh there is very fine. Several metals' bulk conductances are within about 1% of those that a second code, our DFT code, gave by another method, and CoSi's and CuAl2's within 3%. A finer mesh moved most tested bulks' by at most about 1%. In six wires, of Cu, Ru, Mo, NiAl, CoSi and NbAs, a cutoff of 600 eV, 5 Å more vacuum or denser k-points in the self-consistent run moved r²SCAN's conductance by at most 1.3%, its excess energy by 0.2% and its work function by 0.09 eV (2%). Two other settings matter more. ", "lab_check": "The conductance hasn't been checked against measurements. The work functions missed our check, on 24 clean faces of ten elements, in films of 1.5 nm or more, against Derry, Kern and Worth's recommended values (as arXiv:1902.07811 quotes them). On average r²SCAN's were 0.28 eV (5.9%) off, PBEsol's 0.20 eV (4.2%) and RPBE's 0.41 eV (8.7%), mostly too low, where our mark was 5%. Their changes between faces were 38 to 43% off, against a mark of 35%, though about 89% had the right sign.", "doubts": ["Some of these results are doubtful; see the notes after them."], "results": {"r²SCAN": {"ballistic_conductance_along": {"[100]": {"in_quanta_of_2e2_over_h": 5.99, "per_area_of_the_cross_section_per_fOhm_m2": 1.07, "the_bulk's_per_fOhm_m2": 1.49, "over_the_bulk's": 0.718, "quanta_with_the_chemical_potential_shifted_by_eV": {"-0.2": 6.0, "-0.1": 6.0, "+0.1": 5.97, "+0.2": 5.43}, "conductivity_over_the_bulk's_if_all_states_had_one_lifetime": 0.587}}, "density_of_states_at_the_chemical_potential_per_eV_and_atom_of_the_conductor": 0.216, "the_bulk's_density_of_states": 0.388, "work_function_eV": 3.49, "excess_energy_eV_per_atom": 0.579, "excess_energy_per_nominal_surface_J_m2": 1.62}, "PBEsol": {"lengths_scaled_by": 0.9947, "ballistic_conductance_along": {"[100]": {"in_quanta_of_2e2_over_h": 5.99, "per_area_of_the_cross_section_per_fOhm_m2": 1.08, "the_bulk's_per_fOhm_m2": 1.5, "over_the_bulk's": 0.719, "quanta_with_the_chemical_potential_shifted_by_eV": {"-0.2": 6.01, "-0.1": 6.0, "+0.1": 5.97, "+0.2": 5.56}, "conductivity_over_the_bulk's_if_all_states_had_one_lifetime": 0.564}}, "density_of_states_at_the_chemical_potential_per_eV_and_atom_of_the_conductor": 0.226, "the_bulk's_density_of_states": 0.391, "work_function_eV": 3.63, "excess_energy_eV_per_atom": 0.669, "excess_energy_per_nominal_surface_J_m2": 1.9}, "RPBE": {"lengths_scaled_by": 1.0086, "ballistic_conductance_along": {"[100]": {"in_quanta_of_2e2_over_h": 5.99, "per_area_of_the_cross_section_per_fOhm_m2": 1.05, "the_bulk's_per_fOhm_m2": 1.45, "over_the_bulk's": 0.722, "quanta_with_the_chemical_potential_shifted_by_eV": {"-0.2": 6.0, "-0.1": 6.0, "+0.1": 5.97, "+0.2": 5.47}, "conductivity_over_the_bulk's_if_all_states_had_one_lifetime": 0.579}}, "density_of_states_at_the_chemical_potential_per_eV_and_atom_of_the_conductor": 0.235, "the_bulk's_density_of_states": 0.413, "work_function_eV": 3.42, "excess_energy_eV_per_atom": 0.453, "excess_energy_per_nominal_surface_J_m2": 1.25}, "PBEsol+SOC": {"lengths_scaled_by": 0.9947, "ballistic_conductance_along": {"[100]": {"in_quanta_of_2e2_over_h": 5.99, "per_area_of_the_cross_section_per_fOhm_m2": 1.08, "the_bulk's_per_fOhm_m2": 1.41, "over_the_bulk's": 0.763, "quanta_with_the_chemical_potential_shifted_by_eV": {"-0.2": 5.98, "-0.1": 6.0, "+0.1": 5.91, "+0.2": 5.23}, "conductivity_over_the_bulk's_if_all_states_had_one_lifetime": 0.606}}, "density_of_states_at_the_chemical_potential_per_eV_and_atom_of_the_conductor": 0.232, "the_bulk's_density_of_states": 0.39}}, "agreement_on_the_conductance_per_area": {"[100]": {"range_across_methods_as_percent_of_their_mean": 3, "it_is": "below the bulk's in every method"}}, "inside_the_wire": {"about": "In r²SCAN. The shares of the conductance along [100] weigh each state by its projections on the atoms' spheres, which favour d orbitals.", "a_bond_joins_atoms_of_the_ideal_cut_within_A": 2.64, "percent_of_the_bulk's_bonds_lost": 22, "mean_change_in_a_bond's_length_percent": 1.6, "widest_distance_across_between_nuclei_A": 6.4, "percent_of_atoms_that_lost_a_bond": 89, "percent_of_the_conductance_on_those": 88}, "structure_in_r²SCAN": {"repeat_A": [[4.3996, 0.0, 0.0]], "currents'_directions": {"[100]": [1.0, 0.0, 0.0]}, "atoms_A": [["Ta", 0.11, 4.298, 7.807], ["N", 2.408, 4.296, 7.713], ["Ta", 2.109, 5.622, 5.852], ["Ta", 2.194, 5.881, 9.039], ["Ta", 2.11, 2.986, 5.86], ["Ta", 2.195, 2.715, 9.048], ["N", -0.079, 6.054, 5.484], ["N", 0.006, 6.199, 9.355], ["N", -0.079, 2.553, 5.492], ["N", 0.006, 2.397, 9.361], ["Ta", 0.018, 6.97, 7.355], ["Ta", 0.019, 1.629, 7.36], ["N", 2.206, 7.211, 7.415], ["N", 2.207, 1.391, 7.418], ["Ta", -0.028, 4.301, 4.469], ["Ta", 0.06, 4.3, 10.35], ["N", 2.071, 4.3, 4.116], ["N", 2.264, 4.3, 10.566]]}, "notes_on_the_results": {"doubts": ["Ideal rock-salt TaN, our reference, is unstable: the interior of its thicker (100) and (110) films relaxed away from it. Such a distortion may be part of this wire's differences from the bulk."]}, "run_times": ["r²SCAN relaxation of a bulk crystal, in VASP, 2 runs (2 atoms): 19 to 34 s each on 16 vCPUs (AMD EPYC, Intel Xeon).", "r²SCAN bands of a bulk crystal, in VASP (2 atoms): 285 s on 16 vCPUs (Intel Xeon).", "PBEsol relaxation of a bulk crystal, in VASP, 2 runs (2 atoms): 20 to 42 s each on 16 vCPUs (AMD EPYC, Intel Xeon).", "PBEsol bands of a bulk crystal, in VASP (2 atoms): 101 s on 16 vCPUs (Intel Xeon).", "RPBE relaxation of a bulk crystal, in VASP, 2 runs (2 atoms): 15 to 23 s each on 16 vCPUs (AMD EPYC).", "RPBE bands of a bulk crystal, in VASP (2 atoms): 81 s on 16 vCPUs (AMD EPYC).", "PBEsol bands with spin–orbit coupling of a bulk crystal, in VASP (2 atoms): 402 s on 16 vCPUs (Intel Xeon).", "PBEsol relaxation of a wire, in VASP, 2 runs (18 atoms): 78 to 455 s each on 32 vCPUs (AMD EPYC).", "PBEsol relaxation of a wire, in VASP, which ended unfinished (18 atoms): 672 s on 32 vCPUs (AMD EPYC).", "r²SCAN relaxation of a wire, in VASP (18 atoms): 1,883 s on 32 vCPUs (Intel Xeon).", "r²SCAN single point of a wire, in VASP, 4 runs (18 atoms): 380 to 626 s each on 32 vCPUs (AMD EPYC).", "r²SCAN bands of a wire, in VASP (18 atoms): 772 s on 32 vCPUs (Intel Xeon).", "r²SCAN single point of a bulk crystal, in VASP (2 atoms): 60 s on 16 vCPUs (AMD EPYC).", "PBEsol bands of a wire, in VASP (18 atoms): 474 s on 32 vCPUs (AMD EPYC).", "PBEsol single point of a bulk crystal, in VASP (2 atoms): 18 s on 16 vCPUs (AMD EPYC).", "RPBE bands of a wire, in VASP (18 atoms): 378 s on 32 vCPUs (AMD EPYC).", "RPBE single point of a bulk crystal, in VASP (2 atoms): 12 s on 16 vCPUs (Intel Xeon).", "PBEsol bands with spin–orbit coupling of a wire, in VASP (18 atoms): 1,089 s on 32 vCPUs (Intel Xeon)."]}